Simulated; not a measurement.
{"formula": "Al(OH)2Cl·2H2O", "space_group": "C2/c", "property": "electric field gradients and quadrupole couplings", "method": {"name": "r²SCAN+rVV10", "program": "dft", "known_error": "In our tests on 74 crystals, 83 quadrupole couplings of various elements lay typically 10% from the measured ones, and within 25% four times in five, though small ones can be far off."}, "notes": ["The gradients are for atoms at rest. Vzz is the tensor's principal value of largest size. A coupling is the size of eQVzz/h, for the isotope's tabulated quadrupole moment Q (Stone, IAEA, INDC(NDS)-0833, 2021). A site's number counts its element's sites in the structure's order.", "Our tests had no ²H. Where water or a CH₃, NH₃ or NH₄ group turns, a measured coupling is an average, and can be far smaller.", "The remaining notes are on the crystal's structure and ground state.", "The gap in r²SCAN+rVV10 is typically 20 to 30% too narrow, by our tests."], "caution": "Some of these results are doubtful; see the notes after them.", "structure": {"cell": {"a": 8.731, "b": 13.146, "c": 5.123, "beta": 124.44}, "sites": [["Al", "4e", 0, 0.0506, 0.25], ["O", "8f", 0.1399, 0.0399, 0.6851], ["O", "8f", 0.1503, 0.1642, 0.2705], ["H", "8f", 0.0906, 0.2166, 0.1055], ["H", "8f", 0.2492, 0.0769, 0.8429], ["H", "8f", 0.268, 0.1502, 0.2961], ["Cl", "4e", 0, 0.6648, 0.25]], "relaxed_in": "r²SCAN+rVV10", "starting_structure": "a measured one from the Crystallography Open Database"}, "values": {"sites": {"Al": {"Vzz_1e21_V_per_m2": -1.5, "asymmetry": 0.46, "isotope": "27Al", "quadrupole_coupling_size_MHz": 5.32, "highest_NQR_line_MHz": 1.54}, "O1": {"Vzz_1e21_V_per_m2": 12.4, "asymmetry": 0.58, "isotope": "17O", "quadrupole_coupling_size_MHz": 7.68, "highest_NQR_line_MHz": 2.18}, "O2": {"Vzz_1e21_V_per_m2": -15.0, "asymmetry": 0.6, "isotope": "17O", "quadrupole_coupling_size_MHz": 9.27, "highest_NQR_line_MHz": 2.62}, "H1": {"Vzz_1e21_V_per_m2": 3.52, "asymmetry": 0.14, "isotope": "2H", "quadrupole_coupling_size_MHz": 0.243, "highest_NQR_line_MHz": 0.191}, "H2": {"Vzz_1e21_V_per_m2": 4.22, "asymmetry": 0.06, "isotope": "2H", "quadrupole_coupling_size_MHz": 0.292, "highest_NQR_line_MHz": 0.223}, "H3": {"Vzz_1e21_V_per_m2": 3.63, "asymmetry": 0.13, "isotope": "2H", "quadrupole_coupling_size_MHz": 0.251, "highest_NQR_line_MHz": 0.196}, "Cl": {"Vzz_1e21_V_per_m2": -1.31, "asymmetry": 0.96, "Vzz_axis": "along b", "isotope": "35Cl", "quadrupole_coupling_size_MHz": 2.59, "highest_NQR_line_MHz": 1.48}}}, "ground_state": {"method": "r²SCAN+rVV10", "program": "dft", "energy_above_hull_meV_per_atom": 8, "magnetic_order": "none"}, "notes_on_the_results": {"notes": ["By Löwdin's projections, Cl's p orbital along the axis of Vzz holds 1.89 electrons, and the two across it 1.86 each on average. These counts move charge from anions to cations, so they compare only between sites with like neighbours, and to about 0.03 electron. In our tests an imbalance of under 0.2 electron followed the gradient poorly.", "Where the asymmetry is near 1, Vzz's sign and axis say little."]}, "run_times": {"this_property": ["r²SCAN+rVV10 single point with electric field gradients (24 atoms, 160 k-points): 9 s on 16 vCPUs (AMD EPYC).", "r²SCAN+rVV10 single point (24 atoms, 160 k-points): 10 s on 16 vCPUs (AMD EPYC).", "Together these used 5.1 vCPU-minutes."]}}